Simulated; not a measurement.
{"formula": "Ga2S3", "space_group": "Cc", "property": "relaxed structure and ground state", "method": {"name": "revPBE", "program": "dft", "in_general": "The crystal is relaxed with density functional theory in a plane-wave PAW code, using revPBE, a GGA functional, with spin. DFT starts from a learned potential's guess (PET-MAD or PET-OMat) where that lies near the starting structure, and from the starting structure too where the guess goes far. A few collinear magnetic orders are tried wherever a moment survives, and the relaxation keeps the starting symmetry unless such an order lowers it. All this is at 0 K, for perfectly ordered crystals, without zero-point energy, spin–orbit coupling, a Hubbard U or long-range dispersion forces."}, "values": {"volume_Å3_per_atom": 23.91, "density_g_per_cm3": 3.27, "formation_energy_eV_per_atom": -0.631, "band_gap_eV": 1.67, "least_direct_gap_eV": 1.67, "magnetic_order": "none"}, "structure": {"cell": {"a": 11.663, "b": 6.658, "c": 7.194, "beta": 121.12}, "sites": [["Ga", "4a", 0, 0.0628, 0], ["Ga", "4a", 0.1598, 0.4016, 0.4888], ["S", "4a", 0.0361, 0.4066, 0.1063], ["S", "4a", 0.1963, 0.0963, 0.6382], ["S", "4a", 0.3635, 0.4221, 0.1183]], "relaxed_in": "revPBE", "starting_structure": "a measured one from the Crystallography Open Database", "before_relaxation": {"space_group": "Cc", "cell": {"a": 11.107, "b": 6.395, "c": 7.021, "beta": 121.17}, "sites": [["Ga", "4a", 0, 0.0679, 0], ["Ga", "4a", 0.1581, 0.4023, 0.4905], ["S", "4a", 0.0262, 0.416, 0.1072], ["S", "4a", 0.2053, 0.0861, 0.6318], ["S", "4a", 0.3625, 0.4075, 0.1157]]}}, "measured": ["Measured at 294 K: a = 11.107 Å, b = 6.395 Å, c = 7.021 Å and β = 121.17° (Zeitschrift für Kristallographie - New Crystal Structures 216, 327, 2001; COD 8101056). The relaxed volume is 12.1% larger. In the measured cell, the relaxed fractional coordinates put every atom within 0.15 Å of its measured place."], "notes_on_the_results": {"notes": ["Relaxed Ga₂S₃: space group Cc, 10 atoms in the primitive cell, 23.91 Å³ per atom, 3.27 g/cm³", "Neighbours: Ga1 has 4 S at 2.24 to 2.38 Å [GaS₄ tetrahedron, angles 104 to 117°]. Ga2 has 4 S at 2.24 to 2.38 Å [GaS₄ tetrahedron, angles 105 to 115°]. S1 has 3 Ga (1 at 2.36 and 2 at 2.38 Å). S2 has 2 Ga at 2.24 Å (109° apart). S3 has 3 Ga (1 at 2.35, 1 at 2.36 and 1 at 2.37 Å). The shortest Ga–Ga distance is 3.63 Å.", "Formation energy: −0.631 eV per atom, from α-Ga (space group Cmce) and orthorhombic S₈ (space group Fddd).", "Magnetism: no moments survive from a start with parallel spins.", "Band gap (revPBE): 1.67 eV, direct, at Γ. The valence bands are as high at a point near k = (0, 0.2, 0), to within 0.01 eV. Here k is in the reciprocal axes of the conventional cell."]}, "run_times": {"this_calculation": ["revPBE single point, 2 runs (10 atoms): 20 s (48 k-points, spin-polarised) and 39 s (180 k-points) on 4 vCPUs (Intel Xeon).", "revPBE relaxation (10 atoms, 48 k-points, 7 steps): 29 s on 4 vCPUs (Intel Xeon).", "revPBE single point with band energies, 2 runs (10 atoms, 48 k-points): 15 s (bands at 90 k-points) and 19 s (bands at 15 k-points) on 4 vCPUs (Intel Xeon).", "Together these used 8.1 vCPU-minutes."]}}